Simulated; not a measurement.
{"formula": "Rb4Ce3UTe8", "space_group": "R-3m", "property": "magnetic ground state among collinear orders", "method": {"name": "r²SCAN+rVV10", "program": "dft", "known_error": "On compounds of Ce, Yb and the actinides in our tests, it told rightly whether a magnet has a net moment or is an antiferromagnet in 29 of 41, and gave moments to 30 of 43 that have no magnetic order. Its competing phases and elements may have used any of our builds. Put on one zero, their energies agreed within 0.13 meV per atom in nine of ten, but about one magnetic run in fifty ended in another state."}, "notes": ["The moments are spins alone, and a site's is that within a sphere whose radius is about 0.4 of its atom's shortest bond.", "A label such as Te2 counts that element's sites, in the structure's order.", "The values with spin–orbit coupling rest on a further run, with no atom moved and the spins started along c. All the others leave it out. A small change in Ce's spin doesn't show that the coupling matters little.", "r²SCAN leaves the 4f electron of trivalent Ce at the Fermi level, which can make an insulator a metal. A partly filled 4f shell has several states in r²SCAN, and a calculation can end in one that is up to 0.1 eV per atom above the lowest.", "A partly filled 5f shell has several states in r²SCAN, and a calculation can end in one that is up to 0.1 eV per atom above the lowest, with another gap and another ranking of the magnetic orders.", "The moments on uranium are the spins alone, without the orbital moment, which opposes the spin and is usually as large or larger. The real moments on uranium, and their order, may be quite different, or they may vanish.", "The ground state's two gaps alone don't show whether spin–orbit coupling has inverted the bands.", "Beside the open 4f shell of trivalent Ce, Eu or Yb, the gap in r²SCAN+rVV10 usually opens at the 4f levels, and was 4 to 8 times too narrow in our tests on five oxides.", "With spin–orbit coupling a gap in r²SCAN+rVV10 is usually too narrow, unless the bands are inverted, so it needn't be nearer the real one than the gap without.", "The moment on Ce is the spin alone, without the orbital moment, which opposes the spin and is usually larger."], "caution": "Some of these results are doubtful; see the notes after them.", "values": {"magnetic_order": "ferromagnetic", "net_moment_μB_per_formula_unit": 6.0, "magnetisation_T": 0.11, "site_moments_μB": {"Ce": 1.05, "U": 2.81, "Te2": -0.03}, "with_spin_orbit": {"sizes_of_spin_moments_μB": {"Ce": 1.06, "U": 2.59}, "net_spin_moment_μB_per_formula_unit": 5.85}, "without_it_on_the_same_k_points": {"sizes_of_spin_moments_μB": {"Ce": 1.05, "U": 2.81}, "net_spin_moment_μB_per_formula_unit": 6.0}}, "structure": {"cell": {"a": 9.323, "c": 25.246}, "sites": [["Rb", "3a", 0, 0, 0], ["Rb", "9e", 0.5, 0, 0], ["Ce", "9d", 0.5, 0, 0.5], ["U", "3b", 0, 0, 0.5], ["Te", "6c", 0, 0, 0.2361], ["Te", "18h", 0.1657, 0.8343, 0.5692]], "relaxed_in": "r²SCAN+rVV10", "starting_structure": "a calculated one from the Alexandria database"}, "ground_state": {"method": "r²SCAN+rVV10", "program": "dft", "energy_above_hull_meV_per_atom": 0}, "notes_on_the_results": {"notes": ["By their coarse meshes of k-points, the list's energies can be several meV off.", "This is the lowest state found from nine collinear starts. The list's distances and energies, per Ce or U atom, are from rougher runs with fewer k-points, on the structure relaxed from parallel spins. With the two compared states relaxed and with the full k-points, none of them lies lower. The list leaves out further states, from +3.8 up."]}}